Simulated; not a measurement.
{"material": "amorphous SiO₂/largely crystalline HfO₂ with an oxide layer of 50% Hg and 50% Yb", "family": "dipole layers between amorphous silica and largely crystalline hafnia", "design": {"dopant": "Yb", "codopant": "Hg", "share": 50}, "added_cations_1e14_per_cm2": {"Hg": 3.63, "Yb": 3.63}, "method": "Learned potentials made this structure. NEP89 quenched the two films, and PET-MAD relaxed them, and then, with every mass set to 25 u, melted the middle of the stack at 5000 K, held it at 3200 K for 4.5 ps, cooled it to 1400 K in 9 ps and then to 100 K, and relaxed it. r²SCAN in VASP at 420 eV (PAW, Γ point, dipole correction) then relaxed it for up to 12 steps, towards 0.12 eV/Å. Atoms tagged 0 stayed where the potentials put them, and those tagged 2 moved as one body. A threshold shift is the vacuum step of a blank, which is the same stack with a layer of HfO₂, less this stack's. The learned potential is poor for open 4f shells, so it melted Lu in place of Yb, and only the DFT relaxation tells the two apart. There Yb is trivalent, with its 4f electrons held in the core, so their levels are left out of the gap. Our DFT code has no PAW file of Eu, Gd or Yb with 4f in the core, so VASP calculated these cells. The undoped ones are our DFT code's.", "check_against_measurements": "This method missed its check: for six elements, differences between mean shifts were 0.32 V off, where 0.25 was allowed and predicting no change gives 0.44. That supports a large change's direction, and not its size. The other quantities are unchecked. No measured shift was compared for Hg. No measured shift was compared for Yb.", "limits": "There is no silicon channel, gate metal or fixed charge, and the layer was put at the interface by hand. The potentials have no explicit long-range electrostatics. PET-MAD's energies favour large dipoles more than r²SCAN's do, so it probably exaggerates differences between layers. The slab's free faces can set its gap. The melt's height is fixed by an assumed volume for each oxide, which the added thickness mostly repeats.", "note": "This is one small glass. Its step scatters from glass to glass by 0.6 to 1.2 V, depending on the layer, so only the mean of many is a prediction. A state's shares are of its weight inside VASP's PAW spheres, and another division would give other shares.", "zero_of_the_shifts": "The blank only adds HfO₂ to HfO₂, which should shift nothing, yet its vacuum step lies 0.26 ± 0.05 V from that of the stack with no layer, for an unknown cause. So the zero of these shifts is unsure by about that much, and those from the blank were mostly more negative than the measured ones.", "r2SCAN": {"vacuum_step_hafnia_less_silica_eV": -0.78, "slab_gap_eV": 2.264, "highest_filled_state_shares": {"O": 0.89, "Si": 0.0, "Hf": 0.0, "Hg": 0.0, "Yb": 0.1}, "lowest_empty_state_shares": {"O": 0.42, "Si": 0.01, "Hf": 0.01, "Hg": 0.48, "Yb": 0.09}, "threshold_shift_V": -0.713, "largest_force_left_eV_per_angstrom": 0.239, "dopants": {"Hg": {"effective_coordination_number": 2.25, "oxygen_bond_angstrom": 2.058, "share_of_its_oxygens_on_Si": 0.29, "share_of_its_oxygens_on_Hf": 0.43}, "Yb": {"effective_coordination_number": 5.17, "oxygen_bond_angstrom": 2.18, "share_of_its_oxygens_on_Si": 0.18, "share_of_its_oxygens_on_Hf": 0.76}}, "Si_O_Si_bridges": 46, "oxygens_on_one_Si": 4, "O_O_bonds": 0}, "HSE06_on_that_structure": {"slab_gap_eV": 3.466}, "structure_from_the_learned_potentials": {"cell_angstrom": [10.5, 10.5, 29.0], "elements": "O Si Si O O Si Si O O Si O O Si O O O O O Si O O O O O O O O O Si O O Si O O O Si Si O O O Si O O O Si O O Si O O Si Si Si O Si O O O O Si O O Si Si Si O Si Si O O O O Hf Hf O Hf Hf O O O Hf Hf O O O O O O O O O O Hf O O O Hf Hf Hf O O O O O O Hf O Hf O O O O O O O O O Hf Hf Hf O O O Hf O O O Hf O O Hf Hf Hf O O Hf O O Hf O O Hf O Hf Hg O O Yb O Yb O O O Hg Yb Hg O Yb O O O Hg", "tags": "100010111110100100110000101010101110111100001000010111000110101000100110121112112212122212122221121221112221121211222221211111121211212222111122111111111111111111", "positions_angstrom": [[10.071, 10.495, 10.004], [2.773, 7.508, 6.034], [5.548, 6.995, 6.838], [3.584, 1.217, 7.779], [2.454, 1.793, 10.101], [3.217, 6.475, 8.544], [10.129, 5.314, 10.613], [2.004, 3.024, 12.396], [4.044, 10.24, 10.061], [4.312, 10.093, 11.687], [8.33, 2.464, 9.179], [2.497, 7.604, 7.633], [2.325, 1.623, 11.714], [8.548, 8.969, 5.876], [0.393, 4.509, 6.612], [10.482, 8.82, 12.341], [6.854, 7.806, 7.35], [10.115, 5.268, 8.975], [3.78, 1.194, 9.361], [4.539, 7.601, 14.449], [9.142, 8.653, 8.446], [6.147, 5.694, 6.076], [2.276, 0.732, 5.646], [8.913, 0.657, 7.413], [1.198, 5.196, 11.074], [10.33, 0.14, 5.269], [1.212, 0.472, 11.991], [8.212, 4.478, 7.32], [0.524, 9.779, 11.165], [4.796, 1.503, 5.496], [9.244, 3.993, 11.149], [2.027, 4.667, 6.566], [2.962, 6.794, 10.076], [8.12, 9.168, 11.612], [4.997, 2.184, 9.751], [0.05, 9.358, 8.867], [5.286, 3.769, 9.608], [3.681, 0.965, 12.35], [5.904, 10.25, 11.913], [1.943, 7.816, 14.382], [6.69, 4.342, 6.777], [7.545, 0.778, 5.153], [4.416, 7.71, 5.882], [2.776, 3.269, 6.156], [7.325, 0.041, 11.197], [5.593, 3.934, 7.919], [2.401, 5.958, 5.598], [9.656, 5.201, 7.428], [9.346, 6.672, 6.817], [2.901, 9.969, 16.309], [8.824, 0.057, 5.881], [2.842, 5.564, 11.115], [9.088, 8.007, 12.225], [1.08, 8.728, 9.99], [1.202, 10.078, 5.974], [2.55, 5.073, 8.054], [4.798, 6.534, 8.198], [9.38, 6.633, 11.321], [4.036, 4.544, 10.42], [6.364, 1.635, 5.91], [6.667, 3.946, 10.499], [6.475, 1.238, 7.492], [8.008, 3.002, 10.674], [3.366, 1.736, 6.263], [7.773, 1.135, 8.475], [0.888, 9.844, 7.564], [3.273, 7.599, 13.47], [8.456, 7.984, 7.142], [6.737, 3.186, 5.665], [3.179, 6.164, 12.578], [7.265, 0.071, 9.584], [1.851, 8.677, 5.38], [4.749, 3.03, 19.652], [4.639, 2.089, 23.422], [9.96, 9.724, 20.145], [8.229, 3.148, 19.695], [1.157, 8.319, 19.775], [2.888, 0.941, 23.846], [1.133, 1.562, 18.084], [9.993, 7.181, 19.823], [2.886, 10.007, 22.318], [6.391, 10.005, 22.317], [1.202, 4.475, 18.215], [4.638, 3.342, 21.84], [6.186, 7.144, 19.811], [6.391, 8.632, 23.786], [9.889, 8.631, 23.798], [8.15, 8.594, 21.835], [4.606, 9.602, 18.274], [2.886, 6.193, 23.847], [6.375, 9.681, 20.154], [4.639, 0.618, 22.031], [9.886, 4.752, 22.323], [8.138, 5.87, 22.027], [6.39, 0.94, 23.845], [2.872, 9.763, 20.177], [8.066, 8.068, 19.806], [4.638, 7.34, 23.418], [2.84, 5.691, 18.669], [1.13, 8.594, 21.835], [8.141, 3.344, 21.838], [1.208, 9.57, 18.226], [1.37, 7.02, 17.995], [2.912, 1.98, 19.853], [1.138, 0.621, 22.029], [2.885, 4.753, 22.325], [4.637, 5.867, 22.032], [1.093, 3.034, 19.667], [6.452, 4.43, 19.988], [6.39, 3.382, 23.793], [6.541, 4.324, 16.501], [8.14, 0.621, 22.026], [4.67, 1.594, 18.053], [9.898, 4.475, 20.196], [1.137, 3.343, 21.842], [2.884, 8.633, 23.786], [6.388, 6.192, 23.845], [8.14, 2.088, 23.42], [6.388, 4.754, 22.322], [6.168, 5.883, 18.078], [4.639, 8.592, 21.835], [2.867, 7.155, 20.106], [9.758, 6.993, 16.491], [6.383, 0.31, 18.343], [8.151, 9.353, 18.286], [9.83, 1.9, 19.8], [8.87, 4.053, 17.916], [8.14, 7.34, 23.418], [6.547, 7.233, 16.625], [9.884, 3.38, 23.796], [9.944, 0.295, 18.338], [2.892, 0.45, 18.468], [1.135, 7.341, 23.419], [2.858, 4.454, 20.247], [9.885, 6.188, 23.847], [9.889, 10.002, 22.32], [9.888, 0.937, 23.847], [1.136, 5.868, 22.031], [4.571, 8.305, 19.783], [6.521, 1.917, 19.734], [9.485, 3.805, 14.849], [10.016, 5.829, 18.255], [2.888, 3.382, 23.798], [1.137, 2.087, 23.424], [2.949, 1.267, 15.427], [8.085, 6.404, 18.566], [7.831, 1.611, 11.59], [8.164, 3.022, 16.348], [6.433, 10.038, 16.368], [1.028, 8.473, 16.219], [3.02, 3.205, 14.955], [4.473, 4.478, 18.222], [4.33, 7.011, 17.959], [0.581, 3.398, 13.688], [8.152, 8.631, 16.211], [4.764, 3.781, 15.701], [9.915, 9.925, 16.379], [4.846, 8.544, 16.272], [3.58, 8.805, 12.323], [8.566, 7.649, 13.741], [8.158, 1.454, 17.754], [9.078, 5.799, 14.449]]}, "structure_after_r2SCAN": {"cell_angstrom": [10.5, 10.5, 29.0], "elements": "O Si Si O O Si Si O O Si O O Si O O O O O Si O O O O O O O O O Si O O Si O O O Si Si O O O Si O O O Si O O Si O O Si Si Si O Si O O O O Si O O Si Si Si O Si Si O O O O Hf Hf O Hf Hf O O O Hf Hf O O O O O O O O O O Hf O O O Hf Hf Hf O O O O O O Hf O Hf O O O O O O O O O Hf Hf Hf O O O Hf O O O Hf O O Hf Hf Hf O O Hf O O Hf O O Hf O Hf Hg O O Yb O Yb O O O Hg Yb Hg O Yb O O O Hg", "tags": "100010111110100100110000101010101110111100001000010111000110101000100110121112112212122212122221121221112221121211222221211111121211212222111122111111111111111111", "positions_angstrom": [[10.076, 10.501, 10.009], [2.773, 7.508, 6.034], [5.548, 6.995, 6.838], [3.584, 1.217, 7.779], [2.557, 1.557, 10.072], [3.217, 6.475, 8.544], [10.179, 5.25, 10.6], [2.404, 2.966, 12.258], [4.26, 10.094, 9.944], [4.494, 9.883, 11.567], [8.335, 2.459, 9.17], [2.497, 7.604, 7.633], [2.469, 1.477, 11.682], [8.548, 8.969, 5.876], [0.393, 4.509, 6.612], [10.549, 8.818, 12.351], [6.854, 7.806, 7.35], [10.115, 5.268, 8.975], [3.906, 1.062, 9.322], [4.857, 7.222, 14.234], [9.142, 8.653, 8.446], [6.147, 5.694, 6.076], [2.276, 0.732, 5.646], [8.913, 0.657, 7.413], [1.24, 5.026, 11.046], [10.33, 0.14, 5.269], [1.199, 0.517, 12.004], [8.212, 4.478, 7.32], [0.541, 9.799, 11.172], [4.796, 1.503, 5.496], [9.272, 3.958, 11.141], [2.027, 4.667, 6.566], [2.936, 6.683, 10.084], [8.221, 9.089, 11.574], [5.099, 2.075, 9.728], [0.05, 9.358, 8.867], [5.334, 3.672, 9.58], [3.725, 0.643, 12.288], [6.037, 10.206, 11.906], [2.242, 7.617, 14.054], [6.69, 4.342, 6.777], [7.545, 0.778, 5.153], [4.416, 7.71, 5.882], [2.776, 3.269, 6.156], [7.449, -0.02, 11.177], [5.593, 3.934, 7.919], [2.401, 5.958, 5.598], [9.656, 5.201, 7.428], [9.346, 6.672, 6.817], [3.539, 9.515, 16.066], [8.824, 0.057, 5.881], [2.89, 5.361, 11.032], [9.195, 7.935, 12.212], [1.114, 8.761, 9.986], [1.202, 10.078, 5.974], [2.55, 5.073, 8.054], [4.798, 6.534, 8.198], [9.508, 6.593, 11.293], [4.042, 4.402, 10.281], [6.364, 1.635, 5.91], [6.684, 3.877, 10.517], [6.475, 1.238, 7.492], [8.047, 2.964, 10.684], [3.366, 1.736, 6.263], [7.773, 1.135, 8.475], [0.888, 9.844, 7.564], [3.598, 7.31, 13.256], [8.456, 7.984, 7.142], [6.737, 3.186, 5.665], [3.393, 5.854, 12.47], [7.321, 0.041, 9.57], [1.851, 8.677, 5.38], [5.376, 2.52, 19.307], [5.289, 1.514, 23.055], [10.589, 9.165, 19.819], [8.856, 2.606, 19.331], [1.792, 7.774, 19.433], [3.538, 0.366, 23.479], [1.775, 1.065, 17.771], [10.629, 6.646, 19.463], [3.536, 9.432, 21.952], [7.041, 9.43, 21.95], [1.834, 3.978, 17.879], [5.288, 2.767, 21.473], [6.822, 6.627, 19.443], [7.041, 8.057, 23.42], [10.539, 8.056, 23.431], [8.799, 8.019, 21.469], [5.256, 9.109, 17.972], [3.536, 5.618, 23.48], [7.009, 9.134, 19.832], [5.289, 0.043, 21.664], [10.536, 4.177, 21.956], [8.788, 5.295, 21.66], [7.039, 0.365, 23.478], [3.518, 9.206, 19.831], [8.71, 7.534, 19.453], [5.288, 6.765, 23.052], [3.474, 5.18, 18.317], [1.78, 8.019, 21.469], [8.791, 2.769, 21.472], [1.817, 9.09, 17.943], [2.0, 6.517, 17.659], [3.553, 1.458, 19.518], [1.787, 0.046, 21.663], [3.535, 4.178, 21.958], [5.287, 5.292, 21.666], [1.737, 2.524, 19.317], [7.115, 3.895, 19.597], [7.04, 2.807, 23.426], [7.126, 3.877, 16.129], [8.79, 0.046, 21.66], [5.31, 1.1, 17.742], [10.529, 3.931, 19.823], [1.787, 2.768, 21.476], [3.534, 8.058, 23.42], [7.038, 5.617, 23.479], [8.79, 1.513, 23.054], [7.038, 4.179, 21.955], [6.804, 5.393, 17.733], [5.289, 8.017, 21.469], [3.509, 6.615, 19.752], [10.344, 6.58, 16.2], [7.01, -0.18, 18.097], [8.77, 8.885, 17.995], [10.484, 1.38, 19.485], [9.497, 3.535, 17.53], [8.79, 6.765, 23.051], [7.203, 6.754, 16.241], [10.534, 2.805, 23.43], [10.572, -0.184, 18.085], [3.531, -0.063, 18.164], [1.785, 6.766, 23.053], [3.501, 3.918, 19.876], [10.535, 5.613, 23.481], [10.538, 9.427, 21.954], [10.538, 0.362, 23.481], [1.786, 5.294, 21.665], [5.2, 7.769, 19.442], [7.122, 1.387, 19.472], [9.693, 3.523, 14.496], [10.631, 5.314, 17.906], [3.538, 2.808, 23.431], [1.787, 1.512, 23.058], [3.513, 0.825, 15.164], [8.712, 5.879, 18.217], [7.93, 1.558, 11.587], [8.677, 2.476, 16.034], [7.043, 9.626, 16.081], [1.569, 8.045, 15.98], [3.499, 2.786, 14.698], [5.122, 3.994, 17.891], [4.972, 6.522, 17.605], [0.887, 3.31, 13.487], [8.745, 8.316, 15.896], [5.287, 3.381, 15.366], [10.516, 9.551, 16.106], [5.473, 8.091, 16.003], [3.937, 8.489, 12.112], [8.69, 7.52, 13.699], [8.757, 0.997, 17.563], [9.044, 5.555, 14.514]]}, "run_times": ["melt and quench of 2 cells with the learned potential PET-MAD, 64 runs (162 atoms): 2,066 to 5,110 s each on 4 vCPUs (AMD EPYC, Intel Xeon).", "r²SCAN relaxation in VASP, 114 runs (162 atoms): 1,235 to 19,064 s each on 16 vCPUs (AMD EPYC, Intel Xeon).", "HSE06 single point in VASP, 3 runs (162 atoms): 1,603 to 1,974 s each on 16 vCPUs (AMD EPYC)."]}